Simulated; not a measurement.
{"formula": "BeSiP2", "space_group": "I-42d", "property": "point defect", "of": {"defect": "P vacancy"}, "method": {"name": "r²SCAN supercell at one k-point, searched from several starting structures in PBEsol, corrected for its size, and set against HSE06's band edges", "program": "VASP 6.6.1, with our DFT code for the band edges and the permittivity, and pydefect 0.10.1 for the correction", "known_error": "Seven anion vacancies' levels were 0.6 eV from measured ones on average; formation energies were 0.5 eV off for Schottky and Frenkel pairs, nearly all in halides, and a like calculation of neutral oxygen vacancies was 0.8 eV off."}, "notes": ["Charges from +3 to −1 were calculated, in a supercell of 48 atoms whose images lie 9.6 Å apart. There, at one mean-value k-point, away from Γ, VASP relaxed twelve defect structures with PBEsol, and then, with r²SCAN, the best at each charge that the defect held. A relaxation stops, often at its first step in the second functional, once it is predicted to gain under 4 meV more in the first or 8 meV in the second, and that gain is counted. One that runs out of steps may have up to 50 meV left. The size correction (after Kumagai and Oba) uses a static permittivity of 9.7 to 10.1 by axis.", "The remaining notes are on the crystal's structure and ground state.", "The gap in r²SCAN is typically 20 to 30% too narrow, by our tests."], "caution": "Some of these results are doubtful; see the notes after them.", "values": {"host_band_gap_eV": 1.87, "stable_charges": [1, 0, -1], "transition_levels": [{"charges": "+1/0", "above_valence_band_eV": 1.1, "below_conduction_band_eV": 0.78}, {"charges": "0/-1", "above_valence_band_eV": 1.81, "below_conduction_band_eV": 0.06}], "formation_energy_with_fermi_level_at_valence_band_top_eV": {"+1": 1.59, "0": 2.69, "-1": 4.5}, "formation_energy_with_fermi_level_in_mid_gap_eV": 2.53, "growth_for_these_energies": {"favours_the_defect": "most", "chemical_potentials_from_elements_at_0_K_eV": {"P": -0.91}, "in_equilibrium_with": ["elemental Be", "elemental Si"]}, "opposite_growth": {"chemical_potentials_from_elements_at_0_K_eV": {"P": 0.0}, "in_equilibrium_with": ["elemental P"], "adds_to_formation_energy_eV": 0.91}, "unpaired_electrons": {"+1": 0, "0": 1, "-1": 0}, "capture_of_a_carrier": {"charge_before": 0, "captures": "hole", "zero_phonon_line_eV": 1.1, "relaxation_energy_eV": 0.19, "mean_phonon_energy_meV": 40, "huang_rhys_factor": 4.7, "classical_barrier_to_nonradiative_capture_eV": 1.11, "emission_peak_if_radiative_eV": 0.91, "emission_width_at_300_K_eV": 0.25}}, "structure": {"cell": {"a": 5.117, "c": 10.201}, "sites": [["Be", "4a", 0, 0, 0], ["Si", "4b", 0, 0, 0.5], ["P", "8d", 0.2367, 0.25, 0.125]], "relaxed_in": "r²SCAN", "starting_structure": "a calculated one from the Alexandria database"}, "ground_state": {"method": "r²SCAN", "program": "our DFT code", "energy_above_hull_meV_per_atom": 0, "magnetic_order": "none"}, "notes_on_the_results": {"notes": ["Aligned by the mean electrostatic potential, HSE06's valence-band top lies 0.33 eV below r²SCAN's, and its conduction-band bottom 0.07 eV above r²SCAN's, whose gap is 1.47 eV with the supercell's settings. Unless it is said below, a deep level stays put while those edges move, so its depth changes by that edge's shift.", "At a charge of +1, its 2 nearest Be (at first 2.17 Å away) move about 0.35 Å outwards, and its 2 nearest Si (at first 2.25 Å away) move about 0.15 Å inwards. At a charge of 0, with one unpaired electron and 58% of the atoms' spin on two Si, its 2 nearest Be (at first 2.17 Å away) move about 0.3 Å outwards, and its 2 nearest Si (at first 2.25 Å away) move about 0.2 Å inwards. At a charge of −1, its 2 nearest Be (at first 2.17 Å away) move by up to 0.2 Å outwards and 0.1 Å inwards, and its 2 nearest Si (at first 2.25 Å away) move about 0.25 Å inwards.", "At a charge of 0 the defect can capture a hole from the valence-band top, which frees 1.10 eV. The atoms then move, by 1.8 amu^½ Å in mass-weighted distance, and give 0.19 eV to phonons, so the emission peaks at 0.91 eV. Of that relaxation, 0.03 eV is the correction for the cell's size, mostly for the ions' polarisation beyond it. The motion and its forces are only those within the cell. By the forces that set off that motion, the phonons' mean energy is 40 meV, and so the Huang–Rhys factor is 4.7. That makes the band 0.20 eV wide at half its height in the cold, and 0.25 eV at 300 K. The two states' parabolas cross 1.1 eV up, which is the classical barrier to capture without light. Any error in HSE06's gap passes into these energies. Stiff modes rule the phonons' mean energy, so the Huang–Rhys factor is a lower bound. In our tests in GaN, this method's emission peaks were 0.15 to 0.9 eV too low.", "These further numbers aren't settled. At a charge of 0 the search for a trapped electron found one that is bound by 0.25 eV, but only 23% of it lies on its leading atom. The distortion that traps the electron costs 0.65 eV, so that its light would peak at 0.97 eV.", "The level (0/−1) lies inside r²SCAN's own conduction band, and would leave the gap if it moved with that edge to HSE06's. The level (0/−1) lies so near the conduction-band bottom that the charge −1 may not be stable."]}, "run_times": {"this_property": ["Our DFT code, r²SCAN single point (8 atoms, 75 k-points): 4 s on 4 vCPUs (Intel Xeon 6975P-C).", "Our DFT code, HSE06 single point with band energies (8 atoms, 147 k-points, bands at 2 k-points): 4.2 min on 16 vCPUs (Intel Xeon).", "Our DFT code, r²SCAN single point with band energies (8 atoms, 147 k-points, bands at 4 k-points): 6 s on 4 vCPUs (Intel Xeon).", "Our DFT code, r²SCAN DFPT Γ-point phonons, permittivity and Born charges with their ground state (8 atoms, 200 k-points, 600-point k-mesh for the density and further k-points of its own for the field's response): 17 s on 16 vCPUs (AMD EPYC).", "pydefect, finite-size charge corrections, 16 runs: 2 to 3 s each on 4 vCPUs, summing to 33 s.", "Its runs, timed or not, include those on the perfect crystal, and any on an element, but not those behind its hull of competing phases."]}}